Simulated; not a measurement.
{"formula": "MnGeTeO6", "space_group": "P312", "property": "electric field gradients and quadrupole couplings", "method": {"name": "r²SCAN+U (U = 1.7 eV on Mn)", "program": "dft", "known_error": "In our tests on 74 crystals, none a known magnet or with a U, 83 quadrupole couplings lay typically 10% from the measured ones, but small ones can be far off, and in four salts with nearly degenerate d orbitals Fe's Mössbauer splittings were mostly 1.6 to 3 times too large."}, "notes": ["The gradients are for atoms at rest. Vzz is the tensor's principal value of largest size. A coupling is the size of eQVzz/h, for the isotope's tabulated quadrupole moment Q (Stone, IAEA, INDC(NDS)-0833, 2021).", "Spin–orbit coupling is left out, which can move the gradients at and beside Te. In our tests it moved some heavy elements' by next to nothing, and Bi's in Bi₂Se₃ by over half.", "The gradients are those of the magnetic state, whose order, uneven filling of the orbitals or slight distortion can give a site a gradient or an asymmetry that the structure's symmetry forbids. Where it makes a site's atoms differ, the largest is given. An NQR line leaves out the hyperfine field of that order, which would split it.", "The remaining notes are on the crystal's structure and ground state.", "In our tests on oxides of divalent Mn or Ni, the gap in r²SCAN with a U was mostly too narrow, by up to 1.8 eV.", "r²SCAN+U can choose the wrong magnetic order, or give one to a crystal that really has none."], "structure": {"cell": {"a": 5.012, "c": 4.697}, "sites": [["Mn", "1a", 0, 0, 0], ["Ge", "1d", "1/3", "2/3", 0.5], ["Te", "1f", "2/3", "1/3", 0.5], ["O", "6l", 0.0045, 0.3655, 0.7235]], "relaxed_in": "r²SCAN+U (U = 1.7 eV on Mn)", "starting_structure": "a calculated one from the Open Quantum Materials Database"}, "values": {"sites": {"Mn": {"Vzz_1e21_V_per_m2": -0.92, "asymmetry": 0.0, "Vzz_axis": "along c", "isotope": "55Mn", "quadrupole_coupling_size_MHz": 7.31, "highest_NQR_line_MHz": 2.19}, "Ge": {"Vzz_1e21_V_per_m2": 2.07, "asymmetry": 0.0, "isotope": "73Ge", "quadrupole_coupling_size_MHz": 9.82, "highest_NQR_line_MHz": 1.64}, "Te": {"Vzz_1e21_V_per_m2": 4.36, "asymmetry": 0.0}, "O": {"Vzz_1e21_V_per_m2": -11.2, "asymmetry": 0.75, "isotope": "17O", "quadrupole_coupling_size_MHz": 6.92, "highest_NQR_line_MHz": 1.91}}}, "ground_state": {"method": "r²SCAN+U", "program": "dft", "energy_above_hull_meV_per_atom": 0, "magnetic_order": "antiferromagnetic"}, "notes_on_the_results": {"notes": ["By Löwdin's projections, Mn's d orbitals hold 5.17 electrons, and dxy + dx²−y² − (dxz + dyz)/2 − dz² is −0.02, with z along the axis of Vzz. These counts move charge from anions to cations, so they compare only between sites with like neighbours, and to about 0.03 electron. A positive imbalance makes Vzz more positive, but uneven p orbitals, which aren't counted, often outweigh it."]}, "run_times": {"this_property": ["r²SCAN+U single point with electric field gradients (36 atoms, 128 k-points, spin-polarised): 2.1 min on 16 vCPUs (AMD EPYC).", "r²SCAN+U single point (36 atoms, 128 k-points, spin-polarised): 2.3 min on 16 vCPUs (AMD EPYC).", "Together these used 71 vCPU-minutes."]}}